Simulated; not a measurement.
{"formula": "C7H16B9N", "space_group": "Cc", "property": "Bader charges", "method": {"name": "r²SCAN+rVV10, with Bader's analysis of the density", "program": "our DFT code", "known_error": "In our tests on over 100 crystals, our DFT code's and VASP's mean charges of an element differed by 0.01 e in the median, and by about 0.3 e at most, in perchlorates, where our DFT code's match a calculation with all the electrons."}, "notes": ["Sites are numbered by element in the order of the structure's list, and are given only where an element's atoms differ by 0.05 e or more.", "A Bader charge is not an oxidation state: in a salt it's usually smaller, and in an alloy it also counts how the atoms share the space.", "Our own script averages the atoms' charges, and gives any maximum of the density on a bond between two like atoms of a non-metal or metalloid to those atoms.", "The remaining notes are on the crystal's structure and ground state.", "In a crystal of molecules, the gap in r²SCAN+rVV10 was typically 35 to 45% narrower than by G₀W₀ in our tests."], "values": {"mean_charges_e": {"C": -0.18, "H": -0.32, "B": 0.86, "N": -1.34}, "charges_of_unlike_sites_e": {"C1": 0.04, "C2": -1.09, "C3": 0.51, "C4": -1.22, "C5": 0.0, "C6": 0.03, "C7": 0.46, "H1": -0.62, "H2": 0.12, "H3": -0.62, "H4": -0.65, "H5": 0.08, "H6": -0.62, "H7": -0.62, "H8": -0.62, "H9": 0.12, "H10": 0.1, "H11": 0.15, "H12": 0.48, "H13": -0.57, "H14": -0.61, "H15": -0.62, "H16": -0.62, "B1": 1.09, "B2": 0.84, "B3": 0.6, "B4": 0.61, "B5": 1.07, "B6": 0.87, "B7": 0.83, "B8": 1.29, "B9": 0.53}, "mean_basin_volumes_Å3": {"C": 10.5, "H": 8.7, "B": 5.9, "N": 13.0}}, "structure": {"cell": {"a": 7.352, "b": 18.567, "c": 8.427, "beta": 99.06}, "sites": [["C", "4a", 0, 0.0215, 0], ["C", "4a", 0.0014, 0.2499, 0.9574], ["C", "4a", 0.009, 0.171, 0.9676], ["C", "4a", 0.1072, 0.2857, 0.8323], ["C", "4a", 0.1395, 0.0544, 0.9316], ["C", "4a", 0.1441, 0.1284, 0.9157], ["C", "4a", 0.3674, 0.4356, 0.5488], ["H", "4a", 0.0068, 0.274, 0.2516], ["H", "4a", -0.0053, 0.0362, 0.5153], ["H", "4a", 0.0312, 0.4835, 0.8878], ["H", "4a", 0.0307, 0.3726, 0.614], ["H", "4a", 0.1765, 0.2484, 0.7633], ["H", "4a", 0.1835, 0.0916, 0.2882], ["H", "4a", 0.1802, 0.2312, 0.5092], ["H", "4a", 0.2341, 0.4099, 0.1941], ["H", "4a", 0.2468, 0.0219, 0.8929], ["H", "4a", 0.255, 0.1535, 0.8659], ["H", "4a", 0.253, 0.4553, 0.6028], ["H", "4a", 0.2726, 0.3339, 0.5659], ["H", "4a", 0.2824, 0.1912, 0.3091], ["H", "4a", 0.3363, 0.2545, 0.0818], ["H", "4a", 0.3175, 0.0824, 0.6351], ["H", "4a", 0.3657, 0.3773, 0.8671], ["B", "4a", 0.019, 0.3581, 0.7505], ["B", "4a", 0.0138, 0.3026, 0.1264], ["B", "4a", 0.0289, 0.4199, 0.908], ["B", "4a", 0.1441, 0.3776, 0.0871], ["B", "4a", 0.2088, 0.291, 0.0299], ["B", "4a", 0.2177, 0.3635, 0.8986], ["B", "4a", 0.3173, 0.125, 0.3418], ["B", "4a", 0.3144, 0.2036, 0.4728], ["B", "4a", 0.3967, 0.1186, 0.5514], ["N", "4a", 0.3755, 0.3637, 0.5307]], "relaxed_in": "r²SCAN+rVV10", "starting_structure": "a measured one from the Crystallography Open Database"}, "ground_state": {"method": "r²SCAN+rVV10", "program": "our DFT code", "energy_above_hull_meV_per_atom": 208, "magnetic_order": "none"}, "notes_on_the_results": {"notes": ["The remaining notes are on the crystal's structure and ground state.", "Its volume ends 6% smaller than in the measured structure from which it began. The calculation leaves out thermal and zero-point expansion."]}, "run_times": {"this_property": ["Our DFT code, r²SCAN+rVV10 single point with Bader charges (66 atoms, 81 k-points): 46 s on 16 vCPUs (AMD EPYC)."]}}